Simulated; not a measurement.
{"formula": "Sc3Cu4Si4", "space_group": "Immm", "property": "orbital make-up of the electronic states", "method": {"name": "r²SCAN, with Löwdin's projections of the states", "program": "our DFT code", "known_error": "In our tests on 61 crystals, our DFT code and VASP agreed within 0.05 eV on a centre and 1 point on a share nine times in ten, but another choice of orbitals often changes a share by 10 to 60% of itself, and typically moves a centre by 0.1 eV, or by 0.3 for an early metal's d and 0.7 for a metal's p."}, "notes": ["Our DFT code projects the states on free atoms' orbitals, made orthogonal by Löwdin's method, and our own script averages over energy, so counts and shares are approximate.", "A shell's centre is the mean energy of the middle 80% of its filled states, over all its element's atoms, and its marks are the means around their 10% and 90% points. Its count includes its share of the bonds, so a formally empty shell has one too.", "Energies are from the Fermi level, and states are counted down to −12 eV, or −17 for Sc 3d and Si 3p. A shell may have gaps between its marks, so its centre is a mean and needn't be a level. Weight in a distant band can pull a mark far out, and the centre too.", "Densities of states are of both spins, and are converged to about 5%, except beside narrow peaks and in dips. Those at the Fermi level are averaged over about 0.1 eV, so beside a steep edge they take in its tail.", "The rest of the states lies in shells that aren't named, such as most elements' outer s, or in no orbital, as between the atoms. Most metals' empty p shells aren't projected on, so their neighbours' counts and shares take in part of that weight.", "The d shell of Sc is wide enough to take in part of the neighbours' states, so its weight in the filled states and at the Fermi level can be too high.", "The remaining notes are on the crystal's structure and ground state.", "A crystal with this formula and space group has been made, but this one began from another, predicted structure, and needn't have the same arrangement of atoms."], "values": {"filled_shells": {"Sc 3d": {"electrons_per_atom": 1.9, "centre_eV": -2.06, "lower_mark_eV": -6.4, "upper_mark_eV": -0.2}, "Cu 3d": {"electrons_per_atom": 9.7, "centre_eV": -3.86, "lower_mark_eV": -4.9, "upper_mark_eV": -2.6}, "Si 3p": {"electrons_per_atom": 3.4, "centre_eV": -3.3, "lower_mark_eV": -6.2, "upper_mark_eV": -0.8}}, "states_at_the_fermi_level_per_eV_per_atom": 0.39, "mean_states_per_eV_per_atom_in_ranges_from_the_fermi_level": {"−1.5 to 0 eV": 0.5, "−0.3 to 0 eV": 0.43, "0 to 0.3 eV": 0.35, "0 to 1.5 eV": 0.31}, "shares_at_the_fermi_level_percent": {"Sc 3d": 53, "Si 3p": 24, "Cu 3d": 9, "the rest": 13}, "states_at_the_fermi_level_per_eV_per_atom_of_its_element": {"Sc 3d": 0.76, "Cu 3d": 0.1, "Si 3p": 0.26}}, "structure": {"cell": {"a": 3.687, "b": 3.9, "c": 23.657}, "sites": [["Sc", "2a", 0, 0, 0], ["Sc", "4j", 0.5, 0, 0.3521], ["Cu", "4i", 0, 0, 0.2523], ["Cu", "4j", 0.5, 0, 0.0952], ["Si", "4i", 0, 0, 0.4511], ["Si", "4j", 0.5, 0, 0.1902]], "relaxed_in": "r²SCAN", "starting_structure": "a calculated one from the Alexandria database"}, "ground_state": {"method": "r²SCAN", "program": "our DFT code", "energy_above_hull_meV_per_atom": 70, "magnetic_order": "none"}, "notes_on_the_results": {"notes": ["Within 1.5 eV of the Fermi level the density of states, per eV and atom and averaged over about 0.1 eV, is highest (0.57) at −0.90 eV. Within 1.5 eV of the Fermi level it is lowest (0.16) at +1.40 eV.", "The remaining notes are on the crystal's structure and ground state.", "The crystal lies 70 meV per atom above another structure of this formula, one from the Materials Project in space group Immm too but with its atoms arranged differently."]}, "run_times": {"this_property": ["Our DFT code, r²SCAN single point with density of states (11 atoms, 10×10×10 k-mesh, 18×18×18 k-mesh for the density of states): 57 s on 16 vCPUs (Intel Xeon)."]}}